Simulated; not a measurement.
{"formula": "In2Nb3F9", "space_group": "C2/m", "property": "effective masses", "method": {"name": "r²SCAN without spin–orbit coupling or phonons, as the bare bands' conductivity masses, averaged over each edge's carriers at 300 K", "program": "The DFT code and BoltzTraP2 26.3.1"}, "notes": ["A carrier's mass is the harmonic mean over directions.", "The distance to the next band is the least at one k-point, among the states within 0.1 eV of the edge.", "A density-of-states mass gives the effective density of states at 300 K, and can lie under the conductivity mass where a band isn't parabolic.", "Spin–orbit coupling on its heavy atoms can change the masses markedly.", "Values are capped at 50 mₑ. A heavier mass is only rough, and the interpolation's noise can make it far too light.", "Coordinates of k are in the reciprocal axes of the conventional cell.", "The remaining notes are on the crystal's structure and ground state.", "The gap of a halide in r²SCAN is typically 25 to 35% too narrow, by our tests."], "caution": "Some of these results are doubtful; see the notes after them.", "values": {"electron_mass_mₑ": 22, "electron_masses_by_direction_mₑ": {"at 5° from the normal to the ab plane": 14, "along b": 22, "at 5° from a": "over 50"}, "electron_density_of_states_mass_mₑ": 8.2, "effective_density_of_conduction_states_at_300_K_per_cm3": 5.9e+20, "conduction_bottom_at": "zone-boundary point k = (0, 1, 0)", "distance_to_the_next_conduction_band_eV": 0.01, "hole_mass_mₑ": "over 50", "hole_masses_by_direction_mₑ": {"at 6° from [101]": "over 50", "along b": "over 50", "at 9° from [10−1]": "over 50"}, "hole_density_of_states_mass_mₑ": 19, "effective_density_of_valence_states_at_300_K_per_cm3": 2e+21, "valence_top_at": "Γ", "distance_to_the_next_valence_band_eV": 1.0}, "structure": {"cell": {"a": 10.106, "b": 13.072, "c": 7.924, "beta": 110.01}, "sites": [["In", "8j", 0.1104, 0.1439, 0.3646], ["Nb", "4i", 0.3906, 0, 0.1615], ["Nb", "8j", 0.1221, 0.3956, 0.1452], ["F", "4g", 0, 0.2743, 0], ["F", "4i", 0.2661, 0, 0.3287], ["F", "4i", 0.2342, 0, 0.6859], ["F", "8j", -0.0118, 0.3856, 0.6751], ["F", "8j", 0.2514, 0.1127, 1.015], ["F", "8j", 0.2494, 0.2845, 0.3301]], "relaxed_in": "r²SCAN", "starting_structure": "a calculated one from the Alexandria database"}, "ground_state": {"method": "r²SCAN", "program": "dft", "energy_above_hull_meV_per_atom": 53, "magnetic_order": "none"}, "notes_on_the_results": {"notes": ["Electrons, whose edge lies at the zone-boundary point k = (0, 1, 0): 13.8 mₑ at 5° from the normal to the ab plane, 21.6 along b and 53 at 5° from a, with a harmonic mean of 21.8. Their density-of-states mass, with all bands and valleys, is 8.20 mₑ. At the edge's own wavevector, the next band lies 0.08 eV higher. Among the states within 0.1 eV of the edge, that vertical distance falls to about 0.01 eV.", "Holes, whose edge lies at Γ: 80 mₑ at 6° from [101], 300 along b and 440 at 9° from [10−1], with a harmonic mean of 170. Their density-of-states mass, with all bands and valleys, is 18.8 mₑ. At the edge's own wavevector, the next band lies 1.18 eV lower. Among the states within 0.1 eV of the edge, that vertical distance falls to about 1.00 eV.", "The remaining notes are on the crystal's structure and ground state.", "The crystal's relaxation moved far from the starting structure."], "on_the_method": {"known_error": "We have no test on bands as narrow as its electrons' and holes', whose masses depend strongly on the functional, and whose real carriers often hop as small polarons."}}, "run_times": {"this_property": ["r²SCAN single point with band energies, 5 runs (28 atoms, 3×3×3 k-mesh): from 6 s (bands at 5 k-points) to 48 s (bands at 320 k-points) on 16 vCPUs (AMD EPYC), summing to 2.2 min.", "BoltzTraP2, band interpolation and Boltzmann transport (28 atoms, 10 bands, 104 irreducible k-points): 4 s on 4 vCPUs (AMD EPYC).", "Together these used 36 vCPU-minutes."]}}